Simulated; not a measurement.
{"formula": "CaRh2O6", "space_group": "P-31m", "property": "relaxed structure and formation energy", "method": {"name": "r²SCAN", "program": "dft", "known_error": "On oxides and halides in our tests, it missed measured formation enthalpies by 0.07 eV per atom and volumes by 1% on average. Its competing phases and elements may have used one too. Put on one zero, their energies agreed within 0.13 meV per atom in nine of ten, but about one magnetic run in fifty ended in another state."}, "notes": ["A learned potential took the relaxation's first steps, and DFT finished it. No distortion of lower symmetry was looked for, except any that an order of spins or orbitals brings, so the crystal may be unstable against one.", "The hull is built from a list of measured and predicted phases of these elements, in the same method. Most of those were relaxed by a learned potential and then loosely by DFT, which in a few left the potential's cell as it was.", "In our tests the cohesive energies of 22 transition metals missed by 0.4 eV per atom on average, and a compound carries its elements' errors in proportion.", "The formation energy is relative to fcc Ca, fcc Rh and O₂ molecules.", "Our list of phases has no other structure of this formula, so none was compared.", "Its gap is called direct or indirect in the zone of the magnetic cell, which is twice as large as the crystal's primitive cell and folds its bands.", "The calculation leaves out spin–orbit coupling, which is strong on Rh, and can change or remove the moments, and with them the order and any gap.", "r²SCAN can choose the wrong magnetic order, or give one to a crystal that really has none."], "caution": "Some of these results are doubtful; see the notes after them.", "values": {"formation_energy_eV_per_atom": -1.32, "energy_above_hull_meV_per_atom": 68, "cohesive_energy_eV_per_atom": 4.65, "band_gap_eV": 0.3, "gap_is_direct": false, "least_direct_gap_eV": 0.31, "density_g_per_cm3": 4.99, "volume_Å3_per_atom": 12.64, "magnetic_order": "antiferromagnetic", "kind_of_order_is_decided_in_this_method": true, "net_moment_μB_per_formula_unit": 0.0, "dimensions_of_bonding": 3, "is_polar": false, "nearest_neighbours_Å": {"Rh–O": 1.94, "Ca–O": 2.37}, "neighbours": {"Ca": "6 O at 2.37 Å [CaO₆ octahedron]", "Rh": "6 O at 1.94 Å [RhO₆ octahedron, angles 81 to 93°]", "O": "2 Rh at 1.94 Å (99° apart) and 1 Ca at 2.37 Å"}, "shortest_distances_of_other_pairs_Å": {"Rh–Rh": 2.97, "Ca–Rh": 3.87}, "lowest_mixture_of_other_formulas": [{"formula": "CaRhO3", "space_group": "Cmcm", "share_of_atoms": 0.556, "formation_energy_eV_per_atom": -1.919, "structure_is_from": "the Materials Project"}, {"formula": "RhO2", "space_group": "P4_2/mnm", "share_of_atoms": 0.333, "formation_energy_eV_per_atom": -0.956, "structure_is_from": "the Materials Project"}, {"formula": "O2", "space_group": "C2/m", "share_of_atoms": 0.111, "formation_energy_eV_per_atom": -0.028, "structure_is_from": "the Materials Project"}], "energy_above_that_mixture_meV_per_atom": 68}, "structure": {"cell": {"a": 5.138, "c": 4.976}, "sites": [["Ca", "1a", 0, 0, 0], ["Rh", "2d", "1/3", "2/3", 0.5], ["O", "6k", 0.3665, 0, 0.288]], "relaxed_in": "r²SCAN", "before_relaxation": {"source": "a calculated one from the Alexandria database", "space_group": "P-31m", "cell": {"a": 5.248, "c": 4.942}, "sites": [["Ca", "1a", 0, 0, 0], ["Rh", "2d", "1/3", "2/3", 0.5], ["O", "6k", 0.3705, 0, 0.2845]]}}, "notes_on_the_results": {"notes": ["Through its 6 O, Ca shares corners with 12 Rh. Through its 6 O, Rh shares edges with 3 Rh, and corners with 6 Ca.", "In its magnetic order, a distortion strains the crystal by up to 1.2% and shifts atoms by up to 0.03 Å, which is averaged out in the structure that is given. Before that averaging, Rh has 6 O (2 at 1.92, 2 at 1.95 and 2 at 1.97 Å).", "Without a U, the gap in r²SCAN of a compound with moments on an open d shell can be several times too narrow."]}, "run_times": {"relaxation_and_ground_state": ["The learned potential PET-MAD, first guess at the structure, which DFT may not use (9 atoms): 15 s on 4 vCPUs (AMD EPYC).", "r²SCAN single point, 13 runs: from 8 s (9 atoms, 7×7×7 k-mesh, light settings) to 23 s (9 atoms, 6×6×6 k-mesh, spin-polarised, light settings) on 4 vCPUs (AMD EPYC), summing to 2.9 min.", "r²SCAN single point, 8 runs (spin-polarised): from 9 s (18 atoms, 162 k-points, light settings) to 24 s (36 atoms, 96 k-points, light settings) on 16 vCPUs (AMD EPYC), summing to 2.1 min.", "r²SCAN relaxation, 5 runs (spin-polarised): from 10 s (9 atoms, 392 k-points, 5 steps) to 98 s (36 atoms, 98 k-points, 8 steps) on 16 vCPUs (AMD EPYC), summing to 2.9 min.", "r²SCAN single point (9 atoms, 7×7×7 k-mesh, spin-polarised, light settings): 34 s on 4 vCPUs (AMD EPYC).", "r²SCAN single point with band energies, 3 runs (18 atoms, 160 k-points, spin-polarised): from 13 s (bands at 18 k-points) to 42 s (bands at 161 k-points) on 16 vCPUs (AMD EPYC), summing to 74 s.", "Together these used 1.9 vCPU-hours."]}}